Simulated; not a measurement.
{"formula": "AlBO3", "space_group": "R-3c", "property": "relaxed structure and formation energy", "method": {"name": "r²SCAN", "program": "dft", "known_error": "On oxides and halides in our tests, it missed measured formation enthalpies by 0.07 eV per atom and volumes by 1% on average. Its competing phases and elements may have used any of our builds. Put on one zero, their energies agreed within 0.13 meV per atom in nine of ten, but about one magnetic run in fifty ended in another state."}, "notes": ["A learned potential took the relaxation's first steps, and DFT finished it. No distortion of lower symmetry was looked for, except any that an order of spins or orbitals brings, so the crystal may be unstable against one.", "The hull is built from a list of measured and predicted phases of these elements, in the same method. Most of those were relaxed by a learned potential and then loosely by DFT, which in a few left the potential's cell as it was.", "The formation energy is relative to fcc Al, α-rhombohedral B and O₂ molecules.", "Our list of phases has no other structure of this formula, so none was compared.", "The gap in r²SCAN is typically 20 to 30% too narrow, by our tests."], "structure": {"cell": {"a": 4.465, "c": 13.753}, "sites": [["Al", "6b", 0, 0, 0], ["B", "6a", 0, 0, 0.25], ["O", "18e", 0.3085, 0, 0.25]], "relaxed_in": "r²SCAN", "before_relaxation": {"source": "a measured one from the Crystallography Open Database", "space_group": "R-3c", "cell": {"a": 4.464, "c": 13.745}, "sites": [["Al", "6b", 0, 0, 0], ["B", "6a", 0, 0, 0.25], ["O", "18e", 0.3094, 0, 0.25]]}}, "values": {"formation_energy_eV_per_atom": -2.956, "energy_above_hull_meV_per_atom": 2, "cohesive_energy_eV_per_atom": 6.62, "band_gap_eV": 6.85, "gap_is_direct": false, "least_direct_gap_eV": 6.95, "density_g_per_cm3": 3.6, "volume_Å3_per_atom": 7.91, "magnetic_order": "none", "dimensions_of_bonding": 3, "is_polar": false, "nearest_neighbours_Å": {"B–O": 1.38, "Al–O": 1.93}, "neighbours": {"Al": "6 O at 1.93 Å [AlO₆ octahedron]", "B": "3 O at 1.38 Å", "O": "1 B at 1.38 Å and 2 Al at 1.93 Å"}, "shortest_distances_of_other_pairs_Å": {"Al–Al": 3.45}, "lowest_mixture_of_other_formulas": [{"formula": "Al4B6O15", "space_group": "R3", "share_of_atoms": 0.625, "formation_energy_eV_per_atom": -2.88, "structure_is_from": "the Materials Project"}, {"formula": "Al8O5(BO4)(BO3)3", "space_group": "C2/m", "share_of_atoms": 0.375, "formation_energy_eV_per_atom": -3.087}], "energy_above_that_mixture_meV_per_atom": 2}, "measured": ["Measured at an unlisted temperature: a = 4.464 Å and c = 13.745 Å (Vegas et al., Acta Crystallographica B, 1977; COD 9011183). The relaxed volume is 0.1% larger. In the measured cell, the relaxed fractional coordinates put every atom within 0.01 Å of its measured place.", "The measured bulk modulus is 207.2 GPa, at room temperature, by x-ray diffraction under pressure, on a powder (Santamaría-Pérez et al., Journal of Physical Chemistry C, 2014).", "Measured: volume 7.91 Å³/atom (diffraction)."], "notes_on_the_results": {"notes": ["Through its 6 O, Al shares corners with 6 Al (Al–O–Al 127°) and 6 B. Through its 3 O, B shares corners with 6 Al.", "The relaxed crystal is itself among the listed phases, one from the Materials Project, and the Materials Project or the COD lists a sample in its space group.", "No moments survive from a start with parallel spins.", "The band gap is indirect, from Γ to a point near k = (0.01, 0, 0.68). The least direct gap lies at a point near k = (0.03, 0, 0.43). Here k is in the reciprocal axes of the conventional cell."]}, "run_times": {"relaxation_and_ground_state": ["r²SCAN single point, 2 runs (10 atoms): 3 s (100 k-points, spin-polarised) and 7 s (675 k-points) on 4 vCPUs (Intel Xeon).", "r²SCAN relaxation (10 atoms, 100 k-points, 5 steps): 6 s on 4 vCPUs (AMD EPYC 9R45).", "r²SCAN single point with band energies, 4 runs (10 atoms, 100 k-points): from 3 s (bands at 16 k-points) to 5 s (bands at 91 k-points) on 4 vCPUs, summing to 15 s.", "Together these used 2.1 vCPU-minutes."]}}